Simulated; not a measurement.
{"material": "K₀.₅Ag₀.₅TaO₃/Sr₀.₅Pb₀.₅SnO₃ on Sr₀.₅Pb₀.₅SnO₃(001)", "family": "junctions of perovskite oxides", "design": {"substrate": "Sr0.5Pb0.5SnO3", "face": "001", "first": "K0.5Ag0.5TaO3", "second": "Sr0.5Pb0.5SnO3"}, "junction": "K₀.₅Ag₀.₅TaO₃/Sr₀.₅Pb₀.₅SnO₃ on Sr₀.₅Pb₀.₅SnO₃(001)", "structure": "perovskite", "substrate": "Sr₀.₅Pb₀.₅SnO₃", "face": "(001)", "method": {"program": "dft", "version": "0.2.0 for most permittivities and relaxations of superlattices", "settings": "PAW at 520 eV. Each layer is relaxed in r²SCAN as a strained bulk crystal. Its band edges are those of a dielectric-dependent hybrid, which is PBE0 with its share of exact exchange set once to the inverse of the layer's electronic permittivity in r²SCAN. r²SCAN adds the shifts from a finer k-mesh and from spin–orbit coupling. The potentials at the atoms of an r²SCAN superlattice line up the two layers, whose middles are held while the interfaces relax, and the barriers are the mean of its two interfaces'."}, "check_against_measurements": {"summary": "The barrier for holes was compared with five measured junctions (Schafranek et al., 2011; Treske et al., 2015; Baniecki et al., 2017; Kim et al., 2019; Hoffmann et al., 2026), which are too few for a verdict. Two of the five are photoemission values that their authors think 0.3 and 0.4 eV too small, and two more junctions were left out since laboratories disagree. Its mean error was 0.58 eV in a value, more than the measured values' mean size of 0.34 eV, and 0.43 eV in a change between two junctions, which beats predicting no change (0.73 eV) only through one of the five. Two barriers calculated as 1.1 eV were measured as 0.16 and 0.30 eV, and one calculated as −0.54 eV as 0.15 eV. HSE06, which hadn't been chosen beforehand, did better on the same five, with 0.37 eV in a value and 0.16 eV in a change. The barrier for electrons did worse than predicting no change, with a mean error of 1.2 eV on six junctions, whose values were derived from valence offsets and gaps, or from tunnelling fits that their authors call underestimates (Kim et al., 2017 and 2019; Cho et al., 2021). Alloys and the gaps are unchecked.", "properties": {"barrier for holes": {"bar": "missed, with too few cases, an error in a change of 0.43 eV, against a bar of 0.35 and 0.73 for predicting no change, and an error in a value of 0.58 eV, against a bar of 0.17", "least_change_taken_as_resolved": "0.75 eV"}}, "failed": {"barrier for electrons": "an error in a change of 0.83 eV, against a bar of 0.13 and 0.27 for predicting no change"}}, "warnings": "An alloy is one small ordered cell, the interfaces are undoped, and the atoms don't vibrate. Whether a layer could be grown, or would relax its strain, separate or take another structure, is untested. Each bulk layer keeps a centre of inversion, so a ferroelectric is calculated unpolarised. The superlattice's free planes can polarise. In five junctions with a titanate, barring their moves in the plane changed the r²SCAN line-up by up to 0.05 eV. Relaxed in the DFT code's r²SCAN, eleven alloys' lattice constants lay from 0.1% below to 0.8% above the interpolated ones, so an alloy's strains can be out by that much. Two B cations in equal amounts are in rock-salt order, whose gap may be far from a random alloy's. The layers share an AO plane at one interface and a BO₂ plane at the other, and the barriers are the mean of the two. Those planes leave no charge even where the cations' valences differ, so any electron gas is left out.", "definitions": "The barrier for electrons is the second layer's conduction edge less the first's, and that for holes is the first's valence edge less the second's. Of the four methods, the last is the result, and the only one that the check against measurements speaks of. The substrate only sets the lattice in the plane. Strain is positive under tension, against a lattice that in an alloy is interpolated linearly between calculated ones.", "barriers_from_the_first_layer_into_the_second_eV": {"r²SCAN": {"electrons": 0.065, "holes": -0.371}, "HSE06": {"electrons": -0.091, "holes": -0.485}, "dielectric-dependent hybrid": {"electrons": -0.052, "holes": -0.327}, "that hybrid with spin–orbit coupling": {"electrons": 0.082, "holes": -0.326}}, "calculated_alignment": "between straddling and staggered, as one barrier is under 0.1 eV", "layers": [{"material": "K₀.₅Ag₀.₅TaO₃", "is_an_ordered_model_of_an_alloy": true, "strains_along_the_cell_vectors_in_the_plane_percent": [2.55, 2.55], "principal_strains_in_the_plane_percent": [2.55, 2.55], "strain_along_the_growth_percent": -0.45, "mean_bonds_A": {"Ta–O": 2.01}, "mean_B_O_B_angles_degrees": {"in the plane": 179.9, "across the plane": 179.9}, "electronic_permittivity_r2scan": 5.38, "share_of_exact_exchange": 0.186, "orbitals_of_the_edges_r2scan": {"valence": {"O 2p": 0.888, "Ag 4d": 0.112}, "conduction": {"Ta 5d": 0.979, "Ag 4d": 0.02}}, "gap_eV": {"r²SCAN": 2.533, "HSE06": 3.486, "dielectric-dependent hybrid": 3.683, "that hybrid with spin–orbit coupling": 3.534}, "structure_before_relaxing_A": {"symbols": ["O", "O", "O", "O", "O", "O", "O", "O", "O", "O", "O", "O", "Ta", "Ta", "Ta", "Ta", "K", "Ag", "K", "Ag"], "cell": [[5.741, 0.0, 0.0], [0.0, 5.741, 0.0], [0.0, 0.0, 7.798083]], "positions": [[1.291725, 1.578775, -0.194946], [4.162225, 1.291725, 0.194946], [1.578775, 4.449275, -0.194946], [4.449275, 4.162225, 0.194946], [0.287058, 0.0, 1.949521], [2.583442, 2.8705, 1.949521], [1.291725, 1.578775, 4.093988], [4.162225, 1.291725, 3.704095], [1.578775, 4.449275, 4.093988], [4.449275, 4.162225, 3.704095], [-0.287058, 0.0, 5.848562], [3.157558, 2.8705, 5.848562], [0.0, 0.0, 0.0], [2.8705, 2.8705, 0.0], [0.0, 0.0, 3.899041], [2.8705, 2.8705, 3.899041], [2.8705, 0.0, 1.949521], [0.0, 2.8705, 1.949521], [2.8705, 0.0, 5.848562], [0.0, 2.8705, 5.848562]]}, "structure_after_relaxing_A": {"symbols": ["O", "O", "O", "O", "O", "O", "O", "O", "O", "O", "O", "O", "Ta", "Ta", "Ta", "Ta", "K", "Ag", "K", "Ag"], "cell": [[5.741, 0.0, 0.0], [0.0, 5.741, 0.0], [0.0, 0.0, 7.881422]], "positions": [[1.434304, 1.436189, 7.879683], [4.306791, 1.43629, 0.001025], [1.434209, 4.30471, 7.880397], [4.306696, 4.304811, 0.001739], [0.001764, 0.000602, 1.970355], [2.868063, 2.870074, 1.970355], [1.434304, 1.436189, 3.942449], [4.306791, 1.43629, 3.939686], [1.434209, 4.30471, 3.941736], [4.306696, 4.304811, 3.938972], [5.739236, -0.000602, 5.911066], [2.872937, 2.870926, 5.911066], [0.0, 0.0, 0.0], [2.8705, 2.8705, 0.0], [0.0, 0.0, 3.940711], [2.8705, 2.8705, 3.940711], [2.870311, 5e-05, 1.970355], [-0.00069, 2.870572, 1.970355], [2.870689, -5e-05, 5.911066], [0.00069, 2.870428, 5.911066]]}}, {"material": "Sr₀.₅Pb₀.₅SnO₃", "is_an_ordered_model_of_an_alloy": true, "strains_along_the_cell_vectors_in_the_plane_percent": [0.0, 0.0], "principal_strains_in_the_plane_percent": [-0.0, -0.0], "strain_along_the_growth_percent": -0.04, "mean_bonds_A": {"Sn–O": 2.064}, "mean_B_O_B_angles_degrees": {"in the plane": 159.1, "across the plane": 158.7}, "electronic_permittivity_r2scan": 4.73, "share_of_exact_exchange": 0.211, "orbitals_of_the_edges_r2scan": {"valence": {"O 2p": 0.749, "Sn 5p": 0.009, "Pb 6s": 0.234}, "conduction": {"O 2s": 0.147, "O 2p": 0.262, "Sn 5s": 0.53, "Sr 5s": 0.016, "Pb 6s": 0.041}}, "gap_eV": {"r²SCAN": 2.227, "HSE06": 2.91, "dielectric-dependent hybrid": 3.304, "that hybrid with spin–orbit coupling": 3.29}, "structure_before_relaxing_A": {"symbols": ["O", "O", "O", "O", "O", "O", "O", "O", "O", "O", "O", "O", "Sn", "Sn", "Sn", "Sn", "Sr", "Pb", "Sr", "Pb"], "cell": [[5.741, 0.0, 0.0], [0.0, 5.741, 0.0], [0.0, 0.0, 8.119]], "positions": [[1.291725, 1.578775, -0.202975], [4.162225, 1.291725, 0.202975], [1.578775, 4.449275, -0.202975], [4.449275, 4.162225, 0.202975], [0.28705, 0.0, 2.02975], [2.58345, 2.8705, 2.02975], [1.291725, 1.578775, 4.262475], [4.162225, 1.291725, 3.856525], [1.578775, 4.449275, 4.262475], [4.449275, 4.162225, 3.856525], [-0.28705, 0.0, 6.08925], [3.15755, 2.8705, 6.08925], [0.0, 0.0, 0.0], [2.8705, 2.8705, 0.0], [0.0, 0.0, 4.0595], [2.8705, 2.8705, 4.0595], [2.8705, 0.0, 2.02975], [0.0, 2.8705, 2.02975], [2.8705, 0.0, 6.08925], [0.0, 2.8705, 6.08925]]}, "structure_after_relaxing_A": {"symbols": ["O", "O", "O", "O", "O", "O", "O", "O", "O", "O", "O", "O", "Sn", "Sn", "Sn", "Sn", "Sr", "Pb", "Sr", "Pb"], "cell": [[5.741, 0.0, 0.0], [0.0, 5.741, 0.0], [0.0, 0.0, 8.115604]], "positions": [[1.287262, 1.582371, 7.800512], [4.112065, 1.24575, 0.253524], [1.628935, 4.49525, 7.86208], [4.453738, 4.158629, 0.315092], [0.378753, 0.066716, 2.028901], [2.495457, 2.912011, 2.028901], [1.287262, 1.582371, 4.372894], [4.112065, 1.24575, 3.804278], [1.628935, 4.49525, 4.311326], [4.453738, 4.158629, 3.74271], [5.362247, -0.066716, 6.086703], [3.245543, 2.828989, 6.086703], [0.0, 0.0, -0.0], [2.8705, 2.8705, -0.0], [0.0, 0.0, 4.057802], [2.8705, 2.8705, 4.057802], [2.8963, -0.130599, 2.028901], [-0.04305, 2.775096, 2.028901], [2.8447, 0.130599, 6.086703], [0.04305, 2.965904, 6.086703]]}}], "superlattice": {"thicknesses_A": {"K₀.₅Ag₀.₅TaO₃": 21.7, "Sr₀.₅Pb₀.₅SnO₃": 26.4}, "atoms_held": [1, 3, 6, 8, 11, 14, 17, 20, 23, 26, 29, 31, 34, 36, 39, 42, 45, 48, 51, 53, 56, 59, 63, 66, 70, 73, 76, 79, 82, 85, 89, 92, 95, 98, 102, 105, 108, 111, 115, 118], "structure_before_relaxing_A": {"symbols": ["O", "O", "O", "O", "O", "O", "O", "O", "O", "O", "O", "O", "O", "O", "O", "O", "O", "O", "O", "O", "O", "O", "O", "O", "O", "O", "O", "O", "O", "O", "O", "O", "O", "Ta", "Ta", "Ta", "Ta", "Ta", "Ta", "Ta", "Ta", "Ta", "Ta", "Ta", "K", "K", "K", "Ag", "Ag", "Ag", "K", "K", "Ag", "Ag", "Ag", "O", "O", "O", "O", "O", "O", "O", "O", "O", "O", "O", "O", "O", "O", "O", "O", "O", "O", "O", "O", "O", "O", "O", "O", "O", "O", "O", "O", "O", "O", "O", "O", "O", "O", "O", "O", "O", "O", "O", "Sn", "Sn", "Sn", "Sn", "Sn", "Sn", "Sn", "Sn", "Sn", "Sn", "Sn", "Sn", "Sn", "Sr", "Sr", "Sr", "Pb", "Pb", "Pb", "Sr", "Sr", "Sr", "Sr", "Pb", "Pb", "Pb"], "cell": [[5.741, 0.0, 0.0], [0.0, 5.741, 0.0], [0.0, 0.0, 48.049623]], "positions": [[1.434304, 1.436189, 48.047885], [1.434304, 1.436189, 7.879683], [1.434304, 1.436189, 15.761105], [4.306791, 1.43629, 7.882447], [4.306791, 1.43629, 15.763869], [1.434209, 4.30471, 48.048599], [1.434209, 4.30471, 7.880397], [1.434209, 4.30471, 15.761819], [4.306696, 4.304811, 7.883161], [4.306696, 4.304811, 15.764583], [0.001764, 0.000602, 1.970355], [0.001764, 0.000602, 9.851777], [0.001764, 0.000602, 17.733199], [2.868063, 2.870074, 1.970355], [2.868063, 2.870074, 9.851777], [2.868063, 2.870074, 17.733199], [1.434304, 1.436189, 3.942449], [1.434304, 1.436189, 11.823871], [1.434304, 1.436189, 19.705293], [4.306791, 1.43629, 3.939686], [4.306791, 1.43629, 11.821108], [4.306791, 1.43629, 19.70253], [1.434209, 4.30471, 3.941736], [1.434209, 4.30471, 11.823158], [1.434209, 4.30471, 19.70458], [4.306696, 4.304811, 3.938972], [4.306696, 4.304811, 11.820394], [4.306696, 4.304811, 19.701816], [5.739236, 5.740398, 5.911066], [5.739236, 5.740398, 13.792488], [2.872937, 2.870926, 5.911066], [2.872937, 2.870926, 13.792488], [2.872937, 2.870926, 21.67391], [0.0, 0.0, 0.0], [0.0, 0.0, 7.881422], [0.0, 0.0, 15.762844], [2.8705, 2.8705, 7.881422], [2.8705, 2.8705, 15.762844], [0.0, 0.0, 3.940711], [0.0, 0.0, 11.822133], [0.0, 0.0, 19.703555], [2.8705, 2.8705, 3.940711], [2.8705, 2.8705, 11.822133], [2.8705, 2.8705, 19.703555], [2.870311, 5e-05, 1.970355], [2.870311, 5e-05, 9.851777], [2.870311, 5e-05, 17.733199], [5.74031, 2.870572, 1.970355], [5.74031, 2.870572, 9.851777], [5.74031, 2.870572, 17.733199], [2.870689, 5.74095, 5.911066], [2.870689, 5.74095, 13.792488], [0.00069, 2.870428, 5.911066], [0.00069, 2.870428, 13.792488], [0.00069, 2.870428, 21.67391], [1.287262, 1.582371, 23.38772], [1.287262, 1.582371, 31.503324], [1.287262, 1.582371, 39.618928], [4.112065, 1.24575, 23.956335], [4.112065, 1.24575, 32.07194], [4.112065, 1.24575, 40.187544], [4.112065, 1.24575, 0.253524], [1.628935, 4.49525, 23.449287], [1.628935, 4.49525, 31.564891], [1.628935, 4.49525, 39.680495], [4.453738, 4.158629, 24.017904], [4.453738, 4.158629, 32.133507], [4.453738, 4.158629, 40.249112], [4.453738, 4.158629, 0.315092], [0.378753, 0.066716, 25.731712], [0.378753, 0.066716, 33.847316], [0.378753, 0.066716, 41.96292], [2.495457, 2.912011, 25.731712], [2.495457, 2.912011, 33.847316], [2.495457, 2.912011, 41.96292], [1.287262, 1.582371, 28.075705], [1.287262, 1.582371, 36.191309], [1.287262, 1.582371, 44.306914], [4.112065, 1.24575, 27.50709], [4.112065, 1.24575, 35.622694], [4.112065, 1.24575, 43.738297], [1.628935, 4.49525, 28.014137], [1.628935, 4.49525, 36.129741], [1.628935, 4.49525, 44.245346], [4.453738, 4.158629, 27.445522], [4.453738, 4.158629, 35.561125], [4.453738, 4.158629, 43.67673], [5.362247, 5.674284, 21.67391], [5.362247, 5.674284, 29.789514], [5.362247, 5.674284, 37.905118], [5.362247, 5.674284, 46.020722], [3.245543, 2.828989, 29.789514], [3.245543, 2.828989, 37.905118], [3.245543, 2.828989, 46.020722], [0.0, 0.0, 23.702812], [0.0, 0.0, 31.818415], [0.0, 0.0, 39.93402], [2.8705, 2.8705, 23.702812], [2.8705, 2.8705, 31.818415], [2.8705, 2.8705, 39.93402], [2.8705, 2.8705, 0.0], [0.0, 0.0, 27.760613], [0.0, 0.0, 35.876217], [0.0, 0.0, 43.991822], [2.8705, 2.8705, 27.760613], [2.8705, 2.8705, 35.876217], [2.8705, 2.8705, 43.991822], [2.8963, 5.610401, 25.731712], [2.8963, 5.610401, 33.847316], [2.8963, 5.610401, 41.96292], [5.69795, 2.775096, 25.731712], [5.69795, 2.775096, 33.847316], [5.69795, 2.775096, 41.96292], [2.8447, 0.130599, 21.67391], [2.8447, 0.130599, 29.789514], [2.8447, 0.130599, 37.905118], [2.8447, 0.130599, 46.020722], [0.04305, 2.965904, 29.789514], [0.04305, 2.965904, 37.905118], [0.04305, 2.965904, 46.020722]]}, "structure_after_relaxing_A": {"symbols": ["O", "O", "O", "O", "O", "O", "O", "O", "O", "O", "O", "O", "O", "O", "O", "O", "O", "O", "O", "O", "O", "O", "O", "O", "O", "O", "O", "O", "O", "O", "O", "O", "O", "Ta", "Ta", "Ta", "Ta", "Ta", "Ta", "Ta", "Ta", "Ta", "Ta", "Ta", "K", "K", "K", "Ag", "Ag", "Ag", "K", "K", "Ag", "Ag", "Ag", "O", "O", "O", "O", "O", "O", "O", "O", "O", "O", "O", "O", "O", "O", "O", "O", "O", "O", "O", "O", "O", "O", "O", "O", "O", "O", "O", "O", "O", "O", "O", "O", "O", "O", "O", "O", "O", "O", "O", "Sn", "Sn", "Sn", "Sn", "Sn", "Sn", "Sn", "Sn", "Sn", "Sn", "Sn", "Sn", "Sn", "Sr", "Sr", "Sr", "Pb", "Pb", "Pb", "Sr", "Sr", "Sr", "Sr", "Pb", "Pb", "Pb"], "cell": [[5.741, 0.0, 0.0], [0.0, 5.741, 0.0], [0.0, 0.0, 48.049623]], "positions": [[1.385722, 1.430128, 47.792039], [1.434304, 1.436189, 7.879683], [1.420104, 1.428007, 15.715042], [4.306791, 1.43629, 7.882447], [4.295002, 1.446871, 15.788988], [1.516704, 4.425151, 47.836532], [1.434209, 4.30471, 7.880397], [1.421865, 4.319648, 15.737765], [4.306696, 4.304811, 7.883161], [4.291259, 4.294092, 15.809715], [0.115494, 0.069149, 1.963977], [0.001764, 0.000602, 9.851777], [0.083421, 0.014146, 17.740305], [2.643394, 2.839618, 2.015658], [2.868063, 2.870074, 9.851777], [2.717328, 2.826692, 17.725763], [1.416861, 1.431726, 4.037488], [1.434304, 1.436189, 11.823871], [1.436878, 1.411745, 19.866474], [4.293979, 1.448338, 3.905886], [4.306791, 1.43629, 11.821108], [4.272001, 1.359771, 19.652722], [1.42343, 4.340919, 3.993107], [1.434209, 4.30471, 11.823158], [1.550153, 4.361209, 19.80803], [4.302291, 4.296675, 3.875562], [4.306696, 4.304811, 11.820394], [4.356008, 4.250154, 19.516804], [5.692196, 5.73295, 5.920174], [5.739236, 5.740398, 13.792488], [2.87717, 2.884688, 5.909239], [2.872937, 2.870926, 13.792488], [3.150912, 2.907158, 21.627507], [-0.001518, 0.01152, 0.017999], [0.0, 0.0, 7.881422], [0.135062, 0.01374, 15.761133], [2.8705, 2.8705, 7.881422], [3.003369, 2.873887, 15.765171], [0.143827, 0.016237, 3.958906], [0.0, 0.0, 11.822133], [0.005993, 0.128599, 19.713437], [3.013296, 2.87388, 3.928811], [2.8705, 2.8705, 11.822133], [2.921302, 3.004893, 19.699924], [2.911173, -0.005544, 1.976703], [2.870311, 5e-05, 9.851777], [2.904316, 0.035673, 17.709738], [5.821493, 2.911013, 2.013052], [5.74031, 2.870572, 9.851777], [5.843024, 2.962525, 17.705299], [2.915119, 5.742076, 5.920272], [2.870689, 5.74095, 13.792488], [0.085616, 2.879906, 5.940359], [0.00069, 2.870428, 13.792488], [-0.005629, 2.974258, 21.790097], [1.234493, 1.640105, 23.316543], [1.287262, 1.582371, 31.503324], [1.279765, 1.589407, 39.628275], [4.06039, 1.20432, 23.830286], [4.112065, 1.24575, 32.07194], [4.103634, 1.232252, 40.182739], [4.278659, 1.315857, 0.002349], [1.70393, 4.581958, 23.541617], [1.628935, 4.49525, 31.564891], [1.638601, 4.499838, 39.700553], [4.458133, 4.161353, 24.000864], [4.453738, 4.158629, 32.133507], [4.463965, 4.147666, 40.255059], [4.468184, 4.221211, 0.148911], [0.347907, 0.129254, 25.714852], [0.378753, 0.066716, 33.847316], [0.360542, 0.075945, 41.96511], [2.508388, 2.852989, 25.713877], [2.495457, 2.912011, 33.847316], [2.514965, 2.888301, 41.968883], [1.279661, 1.592631, 28.073331], [1.287262, 1.582371, 36.191309], [1.275577, 1.585456, 44.305999], [4.099157, 1.234786, 27.528661], [4.112065, 1.24575, 35.622694], [4.092277, 1.205349, 43.820594], [1.638424, 4.506871, 27.968357], [1.628935, 4.49525, 36.129741], [1.65942, 4.512007, 44.20046], [4.464607, 4.151131, 27.429794], [4.453738, 4.158629, 35.561125], [4.485793, 4.121197, 43.727466], [5.495973, 5.571754, 21.622583], [5.370187, 5.662138, 29.785554], [5.362247, 5.674284, 37.905118], [5.475224, 5.623222, 46.04711], [3.240048, 2.843596, 29.785349], [3.245543, 2.828989, 37.905118], [3.197898, 2.903447, 46.028904], [0.01219, 0.002051, 23.680207], [0.0, 0.0, 31.818415], [-0.001286, -0.002113, 39.933394], [2.854938, 2.883262, 23.678652], [2.8705, 2.8705, 31.818415], [2.877065, 2.866303, 39.934919], [2.885207, 2.877888, 0.013969], [-0.002787, 0.006116, 27.750649], [0.0, 0.0, 35.876217], [0.014959, -0.008757, 43.995771], [2.874436, 2.869769, 27.749613], [2.8705, 2.8705, 35.876217], [2.862221, 2.856675, 44.001202], [2.90216, 5.617238, 25.714287], [2.8963, 5.610401, 33.847316], [2.898902, 5.603888, 41.978084], [5.719709, 2.776447, 25.686723], [5.69795, 2.775096, 33.847316], [5.720961, 2.769494, 41.97196], [2.872854, 0.129758, 21.723673], [2.8422, 0.130194, 29.777033], [2.8447, 0.130599, 37.905118], [2.867967, 0.076541, 46.032728], [0.037432, 2.970222, 29.77841], [0.04305, 2.965904, 37.905118], [-0.02051, 2.972156, 46.075901]]}}, "run_times": ["r²SCAN relaxation of a strained layer in the DFT code, 4 runs (20 atoms): 24 to 153 s each on 16 vCPUs (AMD EPYC, Intel Xeon).", "r²SCAN bands and permittivity of a strained layer in the DFT code, 2 runs (20 atoms): 78 to 144 s each on 16 vCPUs (AMD EPYC, Intel Xeon).", "r²SCAN, HSE06, dielectric-dependent hybrid and spin–orbit levels of a strained layer in the DFT code, 2 runs (20 atoms): 111 to 219 s each on 16 vCPUs (AMD EPYC, Intel Xeon).", "r²SCAN relaxation of the superlattice (120 atoms): 470 s on 16 vCPUs (Intel Xeon)."]}